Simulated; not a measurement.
{"formula": "EuYGe2O7", "space_group": "C2", "property": "Mössbauer parameters", "of": {"nucleus": "151Eu"}, "method": {"name": "r²SCAN", "program": "dft", "known_error": "In our tests its isomer shifts missed 26 measured ones by 1.3 mm/s on average, of a range of 14."}, "notes": ["The parameters are for atoms at rest. Velocities are for the γ ray of 21.54 keV. The coupling is eQVzz, for the ground level's tabulated quadrupole moment Q of +903 mb (Stone, IAEA, INDC(NDS)-0833, 2021).", "The isomer shift is against EuF₃, from the density at the nucleus by a straight line that is fitted to the measured shifts of 26 sites. It spreads the shifts of Eu(II) about half as widely again as they are measured. For Eu(III) it has held only in oxides and a fluoride. Beside Cl and Br, r²SCAN left that ion partly divalent, and its shift 4 mm/s too low. We haven't compared this nucleus's calculated couplings with measured ones.", "Spin–orbit coupling is left out, which can move the gradients at and beside Eu. In our tests it moved some heavy elements' by next to nothing, and Bi's in Bi₂Se₃ by over half.", "The gradients are those of the magnetic state, whose order, uneven filling of the orbitals or slight distortion can give a site a gradient or an asymmetry that the structure's symmetry forbids.", "The line was fitted to shifts from −13.6 to +0.8 mm/s, so one outside that range may be further off.", "The remaining notes are on the crystal's structure and ground state.", "r²SCAN puts Eu's filled 4f levels too high, which narrows the gap of a compound of divalent Eu or closes it, and its volume can be 5% too small. It also binds trivalent Eu too weakly, by about 0.6 eV for each Eu atom beyond its usual error, in our test against measurement.", "Beside the open 4f shell of trivalent Ce, Eu or Yb, the gap in r²SCAN usually opens at the 4f levels, and was 4 to 8 times too narrow in our tests on five oxides.", "r²SCAN can choose the wrong magnetic order, or give one to a crystal that really has none."], "caution": "The crystal's structure or ground state is in some doubt; see the notes after the results.", "structure": {"cell": {"a": 7.083, "b": 9.267, "c": 4.928, "beta": 102.06}, "sites": [["Eu", "2a", 0, 0, 0], ["Y", "2a", 0, 0.6114, 0], ["Ge", "4c", 0.2238, 0.2998, 0.4105], ["O", "2b", 0, 0.2655, 0.5], ["O", "4c", 0.1072, 0.8045, 0.276], ["O", "4c", 0.226, 0.4577, 0.2173], ["O", "4c", 0.2508, 0.6469, 0.7878]], "relaxed_in": "r²SCAN", "starting_structure": "a calculated one from the Alexandria database"}, "values": {"sites": {"Eu": {"isomer_shift_mm_per_s": 1.8, "quadrupole_coupling_mm_per_s": null}}}, "ground_state": {"method": "r²SCAN", "program": "dft", "energy_above_hull_meV_per_atom": 28, "magnetic_order": "ferromagnetic", "kind_of_order_is_decided_in_this_method": false}, "notes_on_the_results": {"notes": ["At Eu the calculation gives a quadrupole coupling eQVzz of +22.20 mm/s, from Vzz = +17.7 at 64° to its shortest bond (to O) and η = 0.68, with Vzz in 10²¹ V/m².", "No quadrupole coupling is given as a value, since the f shell isn't half full, and this calculation can't be relied on for which of its orbitals are filled.", "No hyperfine field is given, since in our tests at Eu and Gd its contact part was 3 to 8 times the whole measured field.", "The remaining notes are on the crystal's structure and ground state.", "Its Eu has a moment of about 6 μB, which marks it as trivalent, or nearly so. The real trivalent ion has no moment in its ground state, since its orbital moment, which is left out here, cancels its spin. r²SCAN also puts its one empty majority-spin 4f level at or just above the Fermi level, which closes any real gap or makes it far too narrow.", "The magnetic order is undecided, since the lowest states are too close to rank with confidence.", "The gap depends on the order: in r²SCAN and on the same k-points, another state, with opposed spins and no net moment, has a gap that is 0.06 eV wider."]}, "run_times": {"this_property": ["r²SCAN single point with electric field gradients (11 atoms, 288 k-points, spin-polarised): 59 s on 16 vCPUs (Intel Xeon)."]}}